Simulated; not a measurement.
{"material": "amorphous SiO₂/largely crystalline HfO₂ with an oxide layer of 50% Ra and 50% Th", "family": "dipole layers between amorphous silica and largely crystalline hafnia", "design": {"dopant": "Ra", "codopant": "Th", "share": 50}, "added_cations_1e14_per_cm2": {"Ra": 3.63, "Th": 3.63}, "method": "Learned potentials made this structure. NEP89 quenched the two films, and PET-MAD relaxed them, and then, with every mass set to 25 u, melted the middle of the stack at 5000 K, held it at 3200 K for 4.5 ps, cooled it to 1400 K in 9 ps and then to 100 K, and relaxed it. r²SCAN at 500 eV (PAW, Γ point, dipole correction) then relaxed it for up to 12 steps, towards 0.12 eV/Å. Atoms tagged 0 stayed where the potentials put them, and those tagged 2 moved as one body. The undoped stacks' and crystalline oxides' values were calculated beforehand in the DFT code, with the same PAW files. A threshold shift is the vacuum step of a blank, which is the same stack with a layer of HfO₂, less this stack's.", "check_against_measurements": "This method missed its check: for six elements, differences between mean shifts were 0.32 V off, where 0.25 was allowed and predicting no change gives 0.44. That supports a large change's direction, and not its size. The other quantities are unchecked. No measured shift was compared for Ra. No measured shift was compared for Th.", "limits": "There is no silicon channel, gate metal or fixed charge, and the layer was put at the interface by hand. The potentials have no explicit long-range electrostatics. PET-MAD's energies favour large dipoles more than r²SCAN's do, so it probably exaggerates differences between layers. The slab's free faces can set its gap. The melt's height is fixed by an assumed volume for each oxide, which the added thickness mostly repeats.", "note": "This is one small glass. Its step scatters from glass to glass by 0.6 to 1.2 V, depending on the layer, so only the mean of many is a prediction. A state's shares are as the DFT code divides it among the atoms, and another division would give other shares.", "zero_of_the_shifts": "The blank only adds HfO₂ to HfO₂, which should shift nothing, yet its vacuum step lies 0.26 ± 0.05 V from that of the stack with no layer, for an unknown cause. So the zero of these shifts is unsure by about that much, and those from the blank were mostly more negative than the measured ones.", "threshold_shift_of_all_cells_V": {"mean": -0.759, "standard_error": 0.076, "cells": 128, "mean_from_the_stack_with_no_layer": -0.494}, "r2SCAN": {"vacuum_step_hafnia_less_silica_eV": -0.343, "slab_gap_eV": 3.806, "highest_filled_state_shares": {"Si": 0.0, "O": 0.94, "Hf": 0.06, "Th": 0.0, "Ra": 0.0}, "lowest_empty_state_shares": {"Si": 0.14, "O": 0.56, "Hf": 0.07, "Th": 0.2, "Ra": 0.02}, "threshold_shift_V": -1.441, "largest_force_left_eV_per_angstrom": 0.085, "dopants": {"Ra": {"effective_coordination_number": 7.07, "oxygen_bond_angstrom": 2.859, "share_of_its_oxygens_on_Si": 0.26, "share_of_its_oxygens_on_Hf": 0.78}, "Th": {"effective_coordination_number": 5.29, "oxygen_bond_angstrom": 2.302, "share_of_its_oxygens_on_Si": 0.45, "share_of_its_oxygens_on_Hf": 0.6}}, "Si_O_Si_bridges": 41, "oxygens_on_one_Si": 14, "O_O_bonds": 0}, "structure_from_the_learned_potentials": {"cell_angstrom": [10.5, 10.5, 30.0], "elements": "Si Si Si O O Si O Si O O O O O Si O Si O Si O O O Si O O Si O O O O O Si Si Si O Si Si O Si O O O O Si O Si O O O O O Si Si O O O Si Si O O O Si O O Si O O O O O O O O O O Hf O Hf Hf Hf O O Hf O O O O O O Hf Hf O Hf Hf O O Hf Hf O O Hf Hf Hf O O O Hf O Hf O Hf Hf O O O O O Hf O O Hf O O O O O O O O O O Hf O O O O O Hf O O Hf O O O Hf Th Th O O O O Ra Th O O Ra Ra O O O Ra O O Th O", "tags": "01111111100001010101110111110010001100111110011111000000000100001001011121112222112112211221212212122121211122121112112211112121121122212122222111111111111111111111", "positions_angstrom": [[6.223, 4.49, 6.606], [5.254, 4.738, 10.632], [7.495, 3.332, 9.309], [8.368, 2.106, 13.026], [7.922, 7.634, 10.87], [2.371, 5.352, 10.223], [2.08, 4.991, 11.784], [9.294, 7.563, 11.708], [1.112, 4.76, 9.416], [4.187, 0.811, 5.955], [7.568, 8.087, 6.057], [6.368, 3.982, 8.134], [7.666, 4.291, 5.858], [5.495, 10.11, 11.418], [9.73, 7.758, 7.538], [1.564, 3.636, 12.534], [4.166, 2.169, 8.15], [7.121, 8.158, 15.123], [9.373, 4.705, 7.793], [2.368, 0.146, 14.385], [0.018, 7.481, 10.674], [9.802, 1.763, 12.448], [4.89, 8.663, 6.411], [9.334, 6.407, 12.925], [9.829, 7.564, 14.021], [6.028, 6.052, 10.143], [0.202, 1.176, 13.782], [7.009, 10.499, 10.879], [3.679, 10.112, 8.249], [10.27, 10.38, 7.266], [7.496, 0.247, 9.32], [9.988, 9.17, 8.28], [6.169, 7.696, 6.866], [6.127, 0.39, 8.431], [6.509, 7.563, 10.061], [1.973, 7.807, 15.661], [9.416, 6.224, 5.509], [9.2, 7.764, 6.004], [9.047, 3.77, 9.841], [3.282, 8.206, 14.726], [3.812, 4.677, 9.85], [2.463, 6.978, 10.075], [1.414, 8.253, 10.268], [8.571, 9.499, 8.957], [10.389, 3.931, 8.805], [5.423, 8.485, 10.929], [7.982, 1.777, 9.113], [6.371, 3.515, 10.535], [2.043, 9.197, 11.424], [4.996, 10.152, 12.932], [9.216, 4.729, 6.162], [3.746, 9.859, 6.629], [6.428, 7.874, 8.49], [5.076, 3.48, 6.0], [2.205, 9.547, 6.088], [0.645, 10.102, 5.933], [0.906, 2.618, 6.263], [0.977, 9.071, 8.9], [0.717, 1.18, 5.461], [4.947, 5.01, 12.196], [3.995, 2.358, 6.529], [5.842, 6.102, 6.568], [2.51, 2.918, 6.137], [4.596, 0.791, 8.912], [4.512, 0.62, 10.526], [0.59, 2.769, 7.883], [10.373, 3.712, 5.586], [9.722, 8.726, 12.832], [10.183, 8.895, 5.238], [4.865, 4.658, 17.146], [2.446, 2.306, 12.234], [1.523, 4.073, 14.086], [9.635, 4.701, 22.94], [7.86, 1.312, 20.951], [9.684, 7.274, 20.641], [4.256, 0.53, 21.037], [0.886, 0.566, 23.233], [6.135, 8.474, 24.33], [2.631, 3.228, 24.332], [6.135, 9.948, 22.941], [0.919, 8.11, 20.93], [0.913, 2.601, 18.169], [6.134, 1.976, 22.748], [5.256, 0.721, 17.718], [4.451, 3.151, 20.229], [4.383, 1.931, 24.705], [0.884, 1.936, 24.705], [7.919, 4.225, 15.403], [6.491, 2.741, 20.793], [9.634, 3.23, 24.333], [2.636, 9.951, 22.947], [0.725, 0.446, 15.828], [6.131, 3.226, 24.332], [4.382, 2.317, 15.874], [0.885, 7.184, 24.706], [9.638, 8.479, 24.334], [4.789, 6.796, 16.913], [2.635, 1.978, 22.747], [10.484, 3.291, 12.271], [4.384, 0.564, 23.232], [4.382, 5.812, 23.226], [1.753, 0.427, 12.502], [6.138, 7.224, 22.743], [4.473, 6.069, 21.187], [7.88, 1.931, 24.704], [4.314, 10.026, 19.11], [9.602, 8.688, 19.211], [2.851, 1.991, 20.685], [7.885, 7.181, 24.699], [0.884, 5.817, 23.23], [0.92, 9.676, 19.641], [0.88, 4.378, 24.759], [7.764, 6.69, 20.849], [10.343, 5.404, 20.486], [4.402, 8.828, 17.17], [4.383, 4.372, 24.754], [5.915, 7.287, 20.587], [6.643, 7.15, 16.301], [9.64, 1.98, 22.749], [2.635, 8.476, 24.332], [4.386, 5.791, 14.81], [0.784, 7.212, 14.639], [7.868, 4.1, 20.982], [0.477, 0.541, 18.043], [7.883, 4.374, 24.755], [9.514, 2.832, 18.982], [9.637, 9.951, 22.946], [1.238, 3.179, 20.246], [5.881, 9.131, 19.904], [6.134, 4.698, 22.94], [4.636, 2.714, 18.048], [1.667, 2.08, 16.228], [4.386, 7.179, 24.699], [2.633, 7.228, 22.746], [9.645, 7.23, 22.746], [2.701, 3.713, 18.062], [7.883, 5.813, 23.228], [9.449, 1.417, 16.07], [2.631, 4.7, 22.944], [7.884, 0.562, 23.233], [4.387, 9.621, 24.757], [7.883, 9.623, 24.758], [0.887, 9.626, 24.762], [9.706, 3.31, 20.859], [4.446, 7.098, 13.11], [4.481, 10.416, 15.543], [1.292, 9.065, 16.371], [0.002, 0.786, 11.39], [8.769, 7.971, 15.169], [5.432, 6.621, 18.747], [8.052, 0.301, 18.257], [2.836, 4.234, 15.896], [0.309, 4.144, 16.885], [6.636, 9.672, 15.413], [6.151, 3.234, 13.802], [2.458, 6.037, 19.651], [6.449, 7.616, 13.736], [6.543, 2.834, 18.747], [2.55, 6.625, 16.658], [7.846, 5.04, 17.862], [2.686, 8.935, 19.203], [2.994, 1.296, 18.795], [9.792, 3.347, 15.017], [1.096, 0.599, 21.031]]}, "structure_after_r2SCAN": {"cell_angstrom": [10.5, 10.5, 30.0], "elements": "Si Si Si O O Si O Si O O O O O Si O Si O Si O O O Si O O Si O O O O O Si Si Si O Si Si O Si O O O O Si O Si O O O O O Si Si O O O Si Si O O O Si O O Si O O O O O O O O O O Hf O Hf Hf Hf O O Hf O O O O O O Hf Hf O Hf Hf O O Hf Hf O O Hf Hf Hf O O O Hf O Hf O Hf Hf O O O O O Hf O O Hf O O O O O O O O O O Hf O O O O O Hf O O Hf O O O Hf Th Th O O O O Ra Th O O Ra Ra O O O Ra O O Th O", "tags": "01111111100001010101110111110010001100111110011111000000000100001001011121112222112112211221212212122121211122121112112211112121121122212122222111111111111111111111", "positions_angstrom": [[6.223, 4.49, 6.606], [5.232, 4.644, 10.571], [7.513, 3.302, 9.28], [8.472, 2.041, 12.619], [7.912, 7.615, 10.782], [2.396, 5.336, 10.143], [2.154, 4.978, 11.716], [9.275, 7.485, 11.623], [1.117, 4.782, 9.352], [4.187, 0.811, 5.955], [7.568, 8.087, 6.057], [6.368, 3.982, 8.134], [7.666, 4.291, 5.858], [5.496, 10.111, 11.401], [9.73, 7.758, 7.538], [1.575, 3.585, 12.407], [4.166, 2.169, 8.15], [6.97, 7.878, 15.045], [9.373, 4.705, 7.793], [2.267, -0.058, 14.304], [0.025, 7.45, 10.614], [9.927, 1.688, 12.104], [4.89, 8.663, 6.411], [9.253, 6.254, 12.741], [9.707, 7.336, 13.927], [5.924, 6.064, 10.251], [0.252, 1.17, 13.5], [7.003, 10.513, 10.854], [3.679, 10.112, 8.249], [10.27, 10.38, 7.266], [7.505, 0.245, 9.306], [9.988, 9.17, 8.28], [6.169, 7.696, 6.866], [6.127, 0.39, 8.431], [6.462, 7.553, 10.068], [1.848, 7.515, 15.515], [9.416, 6.224, 5.509], [9.2, 7.764, 6.004], [9.031, 3.77, 9.81], [3.115, 7.919, 14.524], [3.82, 4.65, 9.722], [2.479, 6.954, 9.978], [1.429, 8.222, 10.24], [8.571, 9.499, 8.957], [10.389, 3.931, 8.805], [5.399, 8.518, 10.901], [8.014, 1.76, 9.033], [6.372, 3.45, 10.469], [2.116, 9.102, 11.398], [5.038, 10.312, 12.91], [9.216, 4.729, 6.162], [3.746, 9.859, 6.629], [6.428, 7.874, 8.49], [5.076, 3.48, 6.0], [2.205, 9.547, 6.088], [0.645, 10.102, 5.933], [0.906, 2.618, 6.263], [0.977, 9.071, 8.9], [0.717, 1.18, 5.461], [4.876, 4.711, 12.129], [3.995, 2.358, 6.529], [5.842, 6.102, 6.568], [2.51, 2.918, 6.137], [4.596, 0.791, 8.912], [4.494, 0.624, 10.516], [0.59, 2.769, 7.883], [10.373, 3.712, 5.586], [9.665, 8.582, 12.816], [10.183, 8.895, 5.238], [4.653, 4.334, 17.037], [2.586, 2.305, 12.283], [1.264, 4.011, 13.932], [9.298, 4.656, 22.813], [7.408, 0.853, 20.932], [9.314, 7.143, 20.494], [3.969, 0.396, 20.902], [0.549, 0.52, 23.106], [5.798, 8.429, 24.203], [2.294, 3.182, 24.205], [5.798, 9.903, 22.814], [0.586, 7.892, 20.762], [0.629, 2.404, 18.012], [5.797, 1.93, 22.62], [4.91, 0.42, 17.626], [4.177, 2.949, 20.039], [4.046, 1.886, 24.578], [0.547, 1.891, 24.578], [7.629, 3.64, 15.231], [6.218, 2.356, 20.6], [9.297, 3.184, 24.205], [2.299, 9.906, 22.819], [0.541, 0.174, 15.714], [5.794, 3.181, 24.205], [4.149, 2.004, 15.733], [0.548, 7.139, 24.579], [9.3, 8.433, 24.207], [4.642, 6.476, 16.814], [2.298, 1.933, 22.62], [10.648, 3.17, 11.768], [4.047, 0.519, 23.105], [4.045, 5.767, 23.098], [1.852, 0.387, 12.421], [5.8, 7.179, 22.616], [4.103, 5.956, 21.054], [7.543, 1.886, 24.576], [4.0, 9.8, 19.063], [9.242, 8.585, 19.122], [2.539, 1.859, 20.545], [7.548, 7.136, 24.572], [0.547, 5.772, 23.102], [0.594, 9.508, 19.528], [0.543, 4.333, 24.632], [7.477, 6.387, 20.904], [9.949, 5.269, 20.204], [4.188, 8.47, 17.039], [4.046, 4.327, 24.626], [5.637, 6.988, 20.458], [6.472, 6.788, 16.134], [9.303, 1.935, 22.621], [2.298, 8.431, 24.205], [4.245, 5.495, 14.682], [0.636, 6.92, 14.537], [7.557, 3.743, 20.787], [0.246, 0.307, 17.829], [7.546, 4.328, 24.627], [9.276, 2.454, 18.986], [9.3, 9.905, 22.818], [1.02, 3.126, 20.082], [5.506, 8.826, 19.822], [5.796, 4.653, 22.813], [4.359, 2.462, 17.94], [1.282, 1.952, 16.015], [4.049, 7.134, 24.572], [2.296, 7.182, 22.618], [9.308, 7.185, 22.619], [2.392, 3.528, 17.806], [7.546, 5.768, 23.1], [9.217, 0.913, 15.669], [2.294, 4.655, 22.816], [7.547, 0.517, 23.105], [4.05, 9.576, 24.63], [7.546, 9.577, 24.631], [0.55, 9.581, 24.635], [9.484, 3.271, 20.72], [4.319, 6.77, 12.992], [4.339, 10.125, 15.492], [1.187, 8.791, 16.214], [0.168, 0.632, 11.137], [8.609, 7.651, 15.051], [5.351, 6.281, 18.618], [7.768, 0.097, 17.997], [2.766, 3.91, 15.653], [-0.279, 3.807, 16.847], [6.528, 9.374, 15.463], [6.005, 2.663, 13.468], [2.13, 5.819, 19.461], [6.27, 7.489, 13.621], [6.278, 2.435, 18.57], [2.405, 6.312, 16.487], [7.626, 4.633, 17.744], [2.346, 8.765, 19.052], [2.666, 1.137, 18.67], [9.562, 3.006, 14.847], [0.794, 0.479, 20.873]]}, "run_times": ["melt and quench of 2 cells with the learned potential PET-MAD, 64 runs (164 atoms): 2,146 to 8,077 s each on 4 vCPUs (AMD EPYC, Intel Xeon).", "r²SCAN relaxation, 128 runs (164 atoms): 296 to 2,464 s each on 16 vCPUs (AMD EPYC, Intel Xeon).", "HSE06 single point, 4 runs (164 atoms): 992 to 1,272 s each on 16 vCPUs (Intel Xeon)."]}